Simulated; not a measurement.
{"reaction": "SiH3(NsBu2) + NH3 → SiH2(NH2)(NsBu2) + H2", "what": "Exchange of H in (di-sec-butylamino)silane (DSBAS) with NH3, in the gas", "ligands": {"NsBu2": "di-sec-butylamido", "NH2": "amido"}, "about": "Each species is calculated as one uncharged molecule in vacuum, in its lowest form found, whatever its form in a real solid, liquid or vapour. Molecules are chosen to fill series, and some have never been made.", "series": ["Exchange of H in SiH3Z with NH3, in the gas", "Exchange of H in SiH3(NsBu2) with a co-reactant, in the gas"], "method": {"program": "The DFT code, in Gaussian basis sets, with all electrons and scalar relativity (X2C).", "structures": "Shapes, conformers and spins were searched with the learned potential OrbMol-v2. The lowest few of each spin were then relaxed in PBE0-D3(BJ), which also gave the harmonic vibrations. That used x2c-TZVPPall on C and H, and the energies' basis on other atoms.", "energies": "Single points on those structures, each with a search for lower electronic states, in x2c-TZVPPall (quadruple zeta from K on) with added diffuse functions, and with no counterpoise correction. Open shells are unrestricted, and so is a singlet where that lowers it. Each species has the spin that is lowest in ωB97M-V, which is the main method. ωB97M(2) is a double hybrid.", "CCSD(T)": "On restricted Hartree–Fock orbitals, in x2c-TZVPPall, plus MP2's change on going to x2c-QZVPPall with added diffuse functions. Hf to Hg instead have cc-pwCVTZ-PP and cc-pwCVQZ-PP, with core potentials. The valence is correlated, with any shells just under it, and the rest is frozen. It isn't extrapolated to a complete basis.", "thermal_terms": "An ideal gas at 1 bar, of rigid rotors with PBE0-D3(BJ)'s unscaled harmonic vibrations. The entropy of modes under about 100 cm⁻¹ is damped by Grimme's formula. Only one conformer counts, so entropies and free energies of floppy molecules are rough. All the methods share these terms, and the spin–orbit shift.", "charges_and_bond_orders": "Intrinsic charges and spin populations come from the DFT code's own form of intrinsic atomic orbitals, and bond orders are Wiberg–Mayer indices in similar orbitals.", "spin_orbit_coupling": "Only degenerate radicals' first-order lowering is counted, from their PBE0 orbitals, or for a free atom from the DFT code's built-in PBE atom."}, "check_against_measurements": "On 30 measured exchange enthalpies (nearly all the mean, per ligand, of replacing all of a centre's halides, methyls or hydrides with HF or water), ωB97M-V is off by a mean of 5 kJ/mol (11%), and passes the marks that were set beforehand. Its changes between like molecules are 19% off, and 58 of the 58 clear ones have the right sign. The other methods' mean errors are PBE0-D3(BJ) 15% on 32, r²SCAN-D4 10% on 32, ωB97M(2) 9.7%, CCSD(T) 7.6%. Cases that the two ωB97M functionals were probably fitted to don't count for those.", "check_of_the_search": "Of 139 random reactions that were searched again, with 2.5 times the effort and other random starts, 0 of 263 species and 2 of 32 saddles came out over 4 kJ/mol lower. The largest fall in a barrier was 41 kJ/mol (13%). The reaction enthalpies moved by a mean of 0.1 kJ/mol (0.04%). That leaves out 1 whose repeat hadn't ended.", "products_less_reactants": {"enthalpy_at_298_K_kJ_per_mol": {"ωB97M-V": -54.8, "PBE0-D3(BJ)": -48.8, "r²SCAN-D4": -55.5, "ωB97M(2)": -53.0, "CCSD(T)": -54.4}, "agreement": "The 5 values agree on its sign. They span 7 kJ/mol, or 12% of ωB97M-V's.", "its_parts_kJ_per_mol": {"ωB97M-V electronic energy": -43.0, "spin–orbit shift": 0.0, "PBE0-D3(BJ) zero-point energy": -13.4, "heating to 298 K": 1.6}, "PBE0-D3(BJ)_entropy_at_298_K_J_per_mol_K": -45, "ωB97M-V_Gibbs_energy_at_1_bar_kJ_per_mol": {"298 K": -41, "500 K": -34, "700 K": -28}, "D3(BJ)_dispersion's_part_of_PBE0's_value_kJ_per_mol": -8.6}, "barrier": {"path": "One step, in the reactant's spin, in which one molecule of the co-reactant binds to the centre, and passes a hydrogen to the leaving ligand's donor atom. No other mechanism was searched, and one may be faster. Any complex of the two reactants isn't calculated here. Where a Lewis acid meets a base such as NH3 or H2O, the barrier from their complex can be higher by 100 kJ/mol or more.", "search": "It's the lowest found in 48 tries with the learned potential OrbMol-v2, refined in PBE0-D3(BJ). Only the potential's own saddle, which lies close by, was followed downhill to both sides.", "check_against_measurements": "This kind of step is unchecked, as the check had no such case. A check on 9 measured activation energies (of β-hydride elimination from alkyls of B, Al and Ga, and of the decay of SiH4, Si2H6 and GeH4) missed its marks, as only 5 gave a saddle in PBE0. With ωB97M-V added for such saddles, 9 of the same cases give one, and ωB97M-V is off by a mean of 10 kJ/mol (6.3%), and most on Si2H6, whose saddle lies under its products. Its changes between like molecules are 83% off, and too few are clear for a verdict.", "from_the_separate_reactants_to_the_saddle_without_tunnelling": {"enthalpy_at_298_K_kJ_per_mol": {"ωB97M-V": 152.0, "PBE0-D3(BJ)": 136.3, "r²SCAN-D4": 135.8, "ωB97M(2)": 157.7, "CCSD(T)": 159.1}, "agreement": "The 5 values agree on its sign. They span 23 kJ/mol, or 15% of ωB97M-V's.", "its_parts_kJ_per_mol": {"ωB97M-V electronic energy": 159.9, "spin–orbit shift": 0.0, "PBE0-D3(BJ) zero-point energy": -2.2, "heating to 298 K": -5.7}, "PBE0-D3(BJ)_entropy_at_298_K_J_per_mol_K": -165, "ωB97M-V_Gibbs_energy_at_1_bar_kJ_per_mol": {"298 K": 201, "500 K": 235, "700 K": 268}, "D3(BJ)_dispersion's_part_of_PBE0's_value_kJ_per_mol": -12.5}, "saddle_in_PBE0-D3(BJ)": {"imaginary_wavenumber_cm⁻¹": 1351, "breaking": [{"bond": "N–H", "length_Å": 1.211, "order": 0.49}, {"bond": "Si–H", "length_Å": 1.897, "order": 0.29}], "forming": [{"bond": "H–H", "length_Å": 1.129, "order": 0.32}, {"bond": "Si–N", "length_Å": 1.885, "order": 0.57}], "moving_hydrogen's_intrinsic_charge_e": 0.26, "centre's_intrinsic_charge_e": 0.94, "atoms_Å": "Si 0.000 0.000 0.000; H -1.142 0.949 0.018; H 0.450 0.052 1.433; H -0.196 0.169 -1.879; C -0.183 -3.706 3.093; C -0.469 -2.561 2.137; C 0.337 -2.631 0.839; C 1.837 -2.499 1.070; N -0.144 -1.701 -0.194; C -0.759 -2.335 -1.360; C 0.218 -3.220 -2.123; C -2.050 -3.078 -1.015; C -3.159 -2.158 -0.540; H -0.329 -4.674 2.605; H -0.850 -3.670 3.956; H 0.840 -3.679 3.473; H -0.280 -1.604 2.630; H -1.528 -2.567 1.872; H 0.171 -3.636 0.439; H 2.080 -1.533 1.516; H 2.372 -2.590 0.122; H 2.207 -3.279 1.738; H -1.032 -1.516 -2.029; H 1.101 -2.646 -2.411; H 0.548 -4.081 -1.537; H -0.249 -3.605 -3.031; H -2.379 -3.614 -1.911; H -1.849 -3.849 -0.264; H -3.428 -1.440 -1.318; H -2.850 -1.585 0.336; H -4.058 -2.717 -0.275; N 1.485 0.926 -0.698; H 0.755 0.731 -1.644; H 1.696 1.843 -0.320; H 2.331 0.373 -0.754"}}, "rates": {"method": "Transition-state theory for this one path, with no tunnelling or recrossing, for a free precursor molecule in 100 Pa of the co-reactant. It's capped where the step or its reverse would outrun the collisions of hard spheres 5 Å across. Where the two bind by over about 90 kJ/mol, most of the precursor can be held as their complex, and reacts more slowly than this. It's the forward rate alone, in the high-pressure limit, so a small molecule at a reactor's pressure can be far slower, and a surface far faster. The rates aren't checked against measurements, and an error of 10 kJ/mol changes one 8-fold at 300 °C. The methods share their entropies, whose error can be tenfold too, and isn't in the spread.", "200 °C": {"log10_of_the_rate_per_s": {"ωB97M-V": -15.4, "PBE0-D3(BJ)": -13.7, "r²SCAN-D4": -13.6, "ωB97M(2)": -16.1, "CCSD(T)": -16.2}, "spread_across_methods_in_powers_of_ten": 2.6, "in_ωB97M-V": {"set_by": "the saddle", "ΔH_kJ_per_mol": 152, "log10_of_the_prefactor_of_exp(−ΔH/RT)_per_s": 1.3}}, "300 °C": {"log10_of_the_rate_per_s": {"ωB97M-V": -12.4, "PBE0-D3(BJ)": -11.0, "r²SCAN-D4": -11.0, "ωB97M(2)": -13.0, "CCSD(T)": -13.1}, "spread_across_methods_in_powers_of_ten": 2.1, "in_ωB97M-V": {"set_by": "the saddle", "ΔH_kJ_per_mol": 153, "log10_of_the_prefactor_of_exp(−ΔH/RT)_per_s": 1.5}}, "400 °C": {"log10_of_the_rate_per_s": {"ωB97M-V": -10.3, "PBE0-D3(BJ)": -9.1, "r²SCAN-D4": -9.1, "ωB97M(2)": -10.8, "CCSD(T)": -10.9}, "spread_across_methods_in_powers_of_ten": 1.8, "in_ωB97M-V": {"set_by": "the saddle", "ΔH_kJ_per_mol": 153, "log10_of_the_prefactor_of_exp(−ΔH/RT)_per_s": 1.6}}}, "species": [{"species": "SiH3(NsBu2)", "name": "(di-sec-butylamino)silane (DSBAS)", "formula": "C8H21NSi", "spin": "singlet", "starts_relaxed": {"by the learned potential": 32, "by DFT, until clearly higher": 2}, "in_PBE0-D3(BJ)": {"bonds_to_the_centre": [{"ligand": "H", "count": 2, "distances_Å": {"Si–H": 1.486}, "bond_order": 0.94, "relaxed_force_constant_N_per_m": 278, "ligand's_intrinsic_charge_e": -0.13}, {"ligand": "H", "count": 1, "distances_Å": {"Si–H": 1.496}, "bond_order": 0.89, "relaxed_force_constant_N_per_m": 265, "ligand's_intrinsic_charge_e": -0.17}, {"ligand": "NsBu2", "count": 1, "distances_Å": {"Si–N": 1.716}, "bond_order": 0.9, "relaxed_force_constant_N_per_m": 427, "ligand's_intrinsic_charge_e": -0.32}], "angles_degrees": {"H–Si–H": [107, 110], "H–Si–N": [108, 110, 115]}, "centre's_charge_e": {"intrinsic": 0.76, "Bader": 2.83}, "dipole_moment_D": 1.3, "highest_filled_level_eV": -6.19, "orbital_gap_eV": 5.99, "zero_point_energy_kJ_per_mol": 728.0, "entropy_at_298_K_J_per_mol_K": 487, "strongest_harmonic_infrared_bands_[cm⁻¹,km/mol]": [[971, 213], [1218, 132], [2151, 168], [2213, 204], [3117, 130]], "atoms_Å": "Si 0.000 0.000 0.000; H -1.034 0.853 -0.642; H 0.290 0.497 1.370; H 1.255 0.167 -0.796; C -0.553 -3.335 3.502; C -0.824 -2.279 2.444; C -0.166 -2.561 1.093; C 1.353 -2.630 1.188; N -0.607 -1.604 0.080; C -1.311 -2.136 -1.085; C -0.472 -3.127 -1.884; C -2.675 -2.719 -0.719; C -3.645 -1.681 -0.187; H -0.826 -4.331 3.143; H -1.133 -3.140 4.405; H 0.499 -3.365 3.792; H -0.494 -1.298 2.801; H -1.900 -2.197 2.276; H -0.516 -3.548 0.773; H 1.764 -1.683 1.550; H 1.788 -2.835 0.209; H 1.678 -3.413 1.875; H -1.504 -1.276 -1.740; H 0.484 -2.684 -2.168; H -0.267 -4.035 -1.311; H -0.995 -3.427 -2.794; H -3.094 -3.197 -1.610; H -2.539 -3.521 0.014; H -3.864 -0.926 -0.946; H -3.228 -1.164 0.678; H -4.591 -2.135 0.113"}}, {"species": "NH3", "name": "ammonia", "formula": "H3N", "smiles": "N", "spin": "singlet"}, {"species": "SiH2(NH2)(NsBu2)", "name": "amino(di-sec-butylamino)silane", "formula": "C8H22N2Si", "spin": "singlet", "starts_relaxed": {"by the learned potential": 60, "by DFT, until clearly higher": 2}, "in_PBE0-D3(BJ)": {"bonds_to_the_centre": [{"ligand": "H", "count": 2, "distances_Å": {"Si–H": 1.492}, "bond_order": 0.88, "relaxed_force_constant_N_per_m": 268, "ligand's_intrinsic_charge_e": -0.18}, {"ligand": "NH2", "count": 1, "distances_Å": {"Si–N": 1.718}, "bond_order": 0.88, "relaxed_force_constant_N_per_m": 381, "ligand's_intrinsic_charge_e": -0.36}, {"ligand": "NsBu2", "count": 1, "distances_Å": {"Si–N": 1.715}, "bond_order": 0.9, "relaxed_force_constant_N_per_m": 433, "ligand's_intrinsic_charge_e": -0.32}], "angles_degrees": {"H–Si–H": [108], "H–Si–N": [102, 104, 115, 116], "N–Si–N": [112]}, "centre's_charge_e": {"intrinsic": 1.05, "Bader": 2.95}, "dipole_moment_D": 0.86, "highest_filled_level_eV": -6.2, "orbital_gap_eV": 6.0, "zero_point_energy_kJ_per_mol": 778.9, "entropy_at_298_K_J_per_mol_K": 504, "strongest_harmonic_infrared_bands_[cm⁻¹,km/mol]": [[952, 173], [1216, 120], [2168, 163], [2186, 121], [3049, 130]], "atoms_Å": "Si 0.000 0.000 0.000; H -0.700 -0.624 -1.161; H -0.386 -0.747 1.229; N 1.653 -0.131 -0.450; H 2.395 0.107 0.187; H 1.938 -0.847 -1.097; C -1.892 2.089 -2.357; C -0.442 2.377 -2.023; C -0.183 2.732 -0.560; C 1.232 3.283 -0.406; N -0.450 1.617 0.353; C -1.202 1.925 1.570; C -0.591 3.063 2.377; C -2.689 2.172 1.301; C -3.438 0.910 0.915; H -2.529 2.944 -2.115; H -2.015 1.874 -3.420; H -2.266 1.230 -1.801; H 0.190 1.526 -2.301; H -0.087 3.215 -2.632; H -0.887 3.531 -0.303; H 1.452 3.527 0.633; H 1.360 4.188 -1.004; H 1.958 2.542 -0.744; H -1.142 1.027 2.194; H -0.640 4.016 1.846; H 0.454 2.858 2.613; H -1.135 3.185 3.316; H -3.141 2.602 2.199; H -2.792 2.929 0.517; H -3.437 0.190 1.737; H -4.478 1.122 0.659; H -2.980 0.422 0.053"}}, {"species": "H2", "name": "hydrogen", "formula": "H2", "smiles": "[H][H]", "spin": "singlet"}], "run_times": ["search over shapes, conformers and spins, with the learned potential OrbMol-v2, 4 runs (2 to 33 atoms): 10 to 344 s each on 4 vCPUs (AMD EPYC).", "PBE0-D3(BJ) relaxations and vibrations, in the DFT code, 2 runs (31 to 33 atoms): 123 to 163 s each on 16 vCPUs (AMD EPYC).", "single points in four functionals, with PBE0's charges and bond orders, in the DFT code, 3 runs (31 to 35 atoms): 116 to 151 s each on 16 vCPUs (AMD EPYC).", "PBE0-D3(BJ) relaxations and vibrations, in the DFT code, 2 runs (2 to 4 atoms): 3 to 7 s each on 4 vCPUs (AMD EPYC).", "single points in four functionals, with PBE0's charges and bond orders, in the DFT code, 2 runs (2 to 4 atoms): 10 to 15 s each on 4 vCPUs (AMD EPYC).", "CCSD(T) in a triple-zeta basis, and MP2 in a quadruple-zeta one, in the DFT code, 2 runs (31 to 33 atoms): 32 to 49 s each on one H200.", "CCSD(T) in a triple-zeta basis, and MP2 in a quadruple-zeta one, in the DFT code, 2 runs (2 to 4 atoms): 3 s each on 4 vCPUs (AMD EPYC).", "search for the saddle point, with the learned potential OrbMol-v2 (35 atoms): 1,315 s on 4 vCPUs (AMD EPYC).", "PBE0-D3(BJ) saddle search and vibrations, in the DFT code (35 atoms): 196 s on 16 vCPUs (AMD EPYC).", "CCSD(T) in a triple-zeta basis, and MP2 in a quadruple-zeta one, in the DFT code (35 atoms): 63 s on one H100."]}